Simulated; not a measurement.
{"formula": "LiOH", "space_group": "P4/nmm", "property": "relaxed structure and ground state", "method": {"name": "PBE", "program": "VASP 6.6.1", "in_general": "The crystal is relaxed with density functional theory in VASP, a plane-wave PAW code, using PBE, a GGA functional, with spin. DFT starts from a learned potential's guess (PET-MAD or PET-OMat) where that lies near the starting structure, and from the starting structure too where the guess goes far. A few collinear magnetic orders are tried wherever a moment survives, and the relaxation keeps the starting symmetry unless such an order lowers it. All this is at 0 K, for perfectly ordered crystals, without zero-point energy, spin–orbit coupling, a Hubbard U or long-range dispersion forces. VASP gives the energies, forces and stresses, and our own optimiser moves the atoms and the cell, with the stress corrected for the finite cutoff."}, "values": {"volume_Å3_per_atom": 9.77, "density_g_per_cm3": 1.36, "formation_energy_eV_per_atom": -1.557, "band_gap_eV": 3.97, "least_direct_gap_eV": 3.97, "magnetic_order": "none"}, "structure": {"origin_choice": 2, "cell": {"a": 3.569, "c": 4.6}, "sites": [["Li", "2a", 0.75, 0.25, 0], ["O", "2c", 0.25, 0.25, 0.1837], ["H", "2c", 0.25, 0.25, 0.394]], "relaxed_in": "PBE", "starting_structure": "a measured one from the Crystallography Open Database", "before_relaxation": {"space_group": "P4/nmm", "origin_choice": 2, "cell": {"a": 3.546, "c": 4.334}, "sites": [["Li", "2a", 0.75, 0.25, 0], ["O", "2c", 0.25, 0.25, 0.1941], ["H", "2c", 0.25, 0.25, 0.4072]]}}, "measured": ["Measured at an unlisted temperature: a = 3.546 Å and c = 4.334 Å (Wyckoff, Crystal Structures, volume 1, 1963; COD 9008958). The relaxed volume is 7.5% larger. In the measured cell, the relaxed fractional coordinates put every atom within 0.06 Å of its measured place."], "notes_on_the_results": {"notes": ["Relaxed LiOH: space group P4/nmm, 6 atoms in the primitive cell, 9.77 Å³ per atom, 1.36 g/cm³", "Neighbours: Li has 4 O at 1.97 Å [LiO₄, with angles of 101 and 129°]. O has 1 H at 0.97 Å and 4 Li at 1.97 Å. H has 1 O at 0.97 Å. The shortest Li–Li distance is 2.52 Å.", "The strongest bonds, judged by their lengths, form layers, and the shortest contact between those is H–H at 2.71 Å. Between atoms other than H it is O–O at 3.85 Å.", "Formation energy: −1.557 eV per atom, from bcc Li (space group Im-3m), O₂ molecules and H₂ molecules.", "Magnetism: no moments survive from a start with parallel spins.", "Band gap (PBE): 3.97 eV, direct, at Γ."]}, "run_times": {"this_calculation": ["VASP, PBE single point (6 atoms, 96 k-points, spin-polarised, light settings): 10 s on 16 vCPUs (AMD EPYC).", "The learned potential PET-OMat, finite-difference Hessian to precondition DFT's relaxation, 3 runs (6 atoms): 11 to 13 s each on 4 vCPUs (AMD EPYC), summing to 36 s.", "VASP, PBE relaxation, 3 runs (6 atoms): from 17 s (360 k-points, 3 steps) to 29 s (96 k-points, 6 steps) on 16 vCPUs (AMD EPYC), summing to 64 s.", "VASP, PBE single point with band energies (6 atoms, 150 k-points, bands at 103 k-points): 12 s on 16 vCPUs (AMD EPYC).", "Together these used 25 vCPU-minutes."]}}